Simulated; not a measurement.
{"formula": "KCdCrF6", "space_group": "P-31c", "property": "magnetic ground state among collinear orders", "method": {"name": "r²SCAN+U (U = 1 eV on Cr)", "program": "dft", "known_error": "On oxides and halides with a U in our tests, it told rightly whether a magnet has a net moment or is an antiferromagnet in 158 of 184, missed measured ordered moments by 0.3 μB on average, and gave an order to 10 of 11 that really have none. Its competing phases and elements may have used any of our builds. Put on one zero, their energies agreed within 0.13 meV per atom in nine of ten, but about one magnetic run in fifty ended in another state."}, "notes": ["The moments are spins alone, and a site's is that within a sphere whose radius is about 0.4 of its atom's shortest bond.", "In our tests on five chlorides and bromides, the gap in r²SCAN with a U was up to 1.5 eV too narrow. We have tested no fluoride, whose gap may be several eV too narrow."], "caution": "Some of these results are doubtful; see the notes after them.", "structure": {"cell": {"a": 5.608, "c": 10.87}, "sites": [["K", "2b", 0, 0, 0], ["Cd", "2c", "1/3", "2/3", 0.25], ["Cr", "2d", "2/3", "1/3", 0.25], ["F", "12i", 0.0422, 0.3916, 0.651]], "relaxed_in": "r²SCAN+U (U = 1 eV on Cr)", "starting_structure": "a calculated one from the Alexandria database"}, "values": {"magnetic_order": "ferromagnetic", "kind_of_order_is_decided_in_this_method": false, "net_moment_μB_per_formula_unit": 3.0, "magnetisation_T": 0.24, "site_moments_μB": {"Cr": 2.42}, "list_of_orders": [{"order": "spins opposed in 2/3 of the Cr–Cr pairs at 5.61 Å and half at 6.33 Å", "energy_meV_per_magnetic_atom": -0.1}, {"order": "spins opposed in 2/3 of the Cr–Cr pairs at 5.61 Å and 1/3 at 6.33 Å", "energy_meV_per_magnetic_atom": -0.1}, {"order": "spins opposed in 2/3 of the Cr–Cr pairs at 5.61 Å and 2/3 at 6.33 Å", "energy_meV_per_magnetic_atom": -0.1}, {"order": "parallel spins", "energy_meV_per_magnetic_atom": 0}]}, "ground_state": {"method": "r²SCAN+U", "program": "dft", "energy_above_hull_meV_per_atom": 24}, "notes_on_the_results": {"notes": ["By their coarse meshes of k-points, the list's energies can be several meV off.", "The lowest orders that were compared lie within 1 meV per magnetic atom of each other, so in this method the crystal would order only below about 10 K, if at all, unless other pairs of spins couple more strongly.", "The magnetic order is undecided, since the lowest states are too close to rank with confidence. One of them has opposed spins and no net moment, and the values are for another.", "This is the lowest state found from seven collinear starts. The list's distances and energies, per Cr, are from rougher runs with fewer k-points, on the structure relaxed from parallel spins. The differences below zero are too small for those runs to tell, and the lowest had no final run. The list leaves out further states, from 0.0 up."]}}